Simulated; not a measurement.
{"formula": "Ba4Np3S10", "space_group": "I4/mmm", "property": "relaxed structure and formation energy", "method": {"name": "r²SCAN+rVV10", "program": "dft", "known_error": "On compounds of Pa to Cm in our tests, with or without rVV10, it missed over 50 measured formation enthalpies by 0.07 to 0.08 eV per atom and 147 volumes by 2.2% on average."}, "notes": ["A learned potential took the relaxation's first steps, and DFT finished it. No distortion of lower symmetry was looked for, except any that an order of spins or orbitals brings, so the crystal may be unstable against one.", "The values with spin–orbit coupling rest on a further run, with no atom moved and the spins started along c. All the others leave it out. With Pa to Cm we haven't tested the coupling's effect on the formation energy against measurement, and it can differ much between functionals and between programs.", "The hull is built from a list of measured and predicted phases of these elements, in the same method. Most of those were relaxed by a learned potential and then loosely by DFT, which in a few left the potential's cell as it was.", "In our tests the cohesive energies of Th to Cm missed by up to 1 eV per atom.", "A label such as Ba1 counts that element's sites, in the structure's order.", "The formation energy is relative to bcc Ba, α-Np and orthorhombic S₈.", "Our list of phases has no other structure of this formula, so none was compared.", "A partly filled 5f shell has several states in r²SCAN, and a calculation can end in one that is up to 0.1 eV per atom above the lowest, with another gap and another ranking of the magnetic orders.", "The moments on neptunium are the spins alone, without the orbital moment, which opposes the spin and is usually as large or larger. The real moments on neptunium, and their order, may be quite different, or they may vanish.", "Neptunium has no stable isotope, so this crystal is radioactive.", "With spin–orbit coupling a gap in r²SCAN+rVV10 is usually too narrow, so it needn't be nearer the real one than the gap without.", "r²SCAN+rVV10 can choose the wrong magnetic order, or give one to a crystal that really has none."], "caution": "Some of these results are doubtful; see the notes after them.", "structure": {"cell": {"a": 5.221, "c": 36.433}, "sites": [["Ba", "4e", 0, 0, 0.2994], ["Ba", "4e", 0, 0, 0.4306], ["Np", "2a", 0, 0, 0], ["Np", "4e", 0, 0, 0.1441], ["S", "4c", 0, 0.5, 0], ["S", "4e", 0, 0, 0.0716], ["S", "4e", 0, 0, 0.2159], ["S", "8g", 0, 0.5, 0.1408]], "relaxed_in": "r²SCAN+rVV10", "before_relaxation": {"source": "a calculated one from the Alexandria database", "space_group": "I4/mmm", "cell": {"a": 5.215, "c": 36.531}, "sites": [["Ba", "4e", 0, 0, 0.2997], ["Ba", "4e", 0, 0, 0.431], ["Np", "2a", 0, 0, 0], ["Np", "4e", 0, 0, 0.1434], ["S", "4c", 0, 0.5, 0], ["S", "4e", 0, 0, 0.0713], ["S", "4e", 0, 0, 0.215], ["S", "8g", 0, 0.5, 0.1407]]}}, "values": {"formation_energy_eV_per_atom": -2.125, "energy_above_hull_meV_per_atom": 68, "cohesive_energy_eV_per_atom": 5.33, "band_gap_eV": 1.22, "gap_is_direct": false, "least_direct_gap_eV": 1.3, "density_g_per_cm3": 5.29, "volume_Å3_per_atom": 29.2, "magnetic_order": "antiferromagnetic", "kind_of_order_is_decided_in_this_method": true, "net_moment_μB_per_formula_unit": 0.0, "formation_energy_with_spin_orbit_eV_per_atom": -2.124, "band_gap_with_spin_orbit_eV": 1.11, "dimensions_of_bonding": 3, "is_polar": false, "nearest_neighbours_Å": {"Np–S": 2.61, "Ba–S": 3.04}, "neighbours": {"Ba1": "9 S (1 at 3.04, 4 at 3.40 and 4 at 3.73 Å)", "Ba2": "12 S (4 at 3.63 and 8 at 3.69 Å) [BaS₁₂ cuboctahedron]", "Np1 and Np2": "6 S at 2.61 to 2.64 Å [NpS₆ octahedron]", "S1, S2 and S4": "2 Np at 2.61 to 2.64 Å (175 to 180° apart) and 4 Ba at 3.40 to 3.69 Å", "S3": "1 Np at 2.61 Å and 5 Ba (1 at 3.04 and 4 at 3.73 Å)"}, "lowest_mixture_of_other_formulas": [{"formula": "BaNpS3", "space_group": "Pnma", "share_of_atoms": 0.784, "formation_energy_eV_per_atom": -2.157, "structure_is_by_analogy": true}, {"formula": "Ba4NpS6", "space_group": "R-3c", "share_of_atoms": 0.216, "formation_energy_eV_per_atom": -2.325, "structure_is_by_analogy": true}], "energy_above_that_mixture_meV_per_atom": 68}, "notes_on_the_results": {"notes": ["Through its 9 S, Ba1 shares faces with 5 Ba and 4 Np, edges with 4 Ba, and corners with 8 Ba and 1 Np. Through its 12 S, Ba2 shares faces with 6 Ba and 8 Np, and corners with 12 Ba. Through its 6 S, Np1 shares faces with 8 Ba, and corners with 6 Np (Np–S–Np 180°). Through its 6 S, Np2 shares faces with 8 Ba, and corners with 1 Ba and 5 Np (Np–S–Np 175 to 180°).", "Its gap is called direct or indirect in the zone of the magnetic cell, which is twice as large as the crystal's primitive cell and folds its bands. r²SCAN puts the filled 5f levels of neptunium too high and the empty ones too low, so the real gap may be much wider than r²SCAN's.", "Its band edges weren't searched for again with spin–orbit coupling, so its gap with that may be too wide."]}, "run_times": {"relaxation_and_ground_state": ["The learned potential PET-OMat, first guess at the structure, which DFT may not use (17 atoms): 10 s on 4 vCPUs (AMD EPYC).", "r²SCAN+rVV10 single point (17 atoms, 25 k-points, spin-polarised): 2.7 min on 4 vCPUs (Intel Xeon).", "r²SCAN+rVV10 single point, 14 runs: from 46 s (17 atoms, 128 k-points, light settings) to 3.5 min (34 atoms, 50 k-points, spin-polarised) on 16 vCPUs (Intel Xeon), summing to 28 min.", "r²SCAN+rVV10 relaxation, 5 runs (spin-polarised): from 90 s (17 atoms, 49 k-points, 2 steps) to 7.4 min (17 atoms, 200 k-points, 6 steps) on 16 vCPUs (Intel Xeon), summing to 22 min.", "r²SCAN+rVV10 single point with band energies, 4 runs (34 atoms, spin-polarised): from 1.7 min (50 k-points, bands at 27 k-points) to 5.2 min (50 k-points, bands at 40 k-points) on 16 vCPUs, summing to 11 min.", "r²SCAN+rVV10+SOC single point with band energies (34 atoms, 9 k-points, bands at 11 k-points): 18 min on 16 vCPUs (Intel Xeon).", "Together these used 21 vCPU-hours."]}}